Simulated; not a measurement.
{"material": "amorphous SiO₂/largely crystalline HfO₂ with an oxide layer of 75% Pm and 25% Ce", "family": "dipole layers between amorphous silica and largely crystalline hafnia", "design": {"dopant": "Ce", "codopant": "Pm", "share": 75}, "added_cations_1e14_per_cm2": {"Ce": 1.81, "Pm": 5.44}, "method": "Learned potentials made this structure. NEP89 quenched the two films, and PET-MAD relaxed them, and then, with every mass set to 25 u, melted the middle of the stack at 5000 K, held it at 3200 K for 4.5 ps, cooled it to 1400 K in 9 ps and then to 100 K, and relaxed it. r²SCAN in our DFT code at 500 eV (PAW, Γ point, dipole correction) then relaxed it for up to 12 steps, towards 0.12 eV/Å. Atoms tagged 0 stayed where the potentials put them, and those tagged 2 moved as one body. The undoped stacks' and crystalline oxides' values were calculated beforehand in our DFT code, with the same PAW files. A threshold shift is the vacuum step of a blank, which is the same stack with a layer of HfO₂, less this stack's. The learned potential is poor for open 4f shells, so it melted La in place of Pm, and only the DFT relaxation tells the two apart. There Pm is trivalent, with its 4f electrons held in the core, so their levels are left out of the gap.", "check_against_measurements": "This method missed its check: for six elements, differences between mean shifts were 0.32 V off, where 0.25 was allowed and predicting no change gives 0.44. That supports a large change's direction, and not its size. The other quantities are unchecked. No measured shift was compared for Ce. No measured shift was compared for Pm.", "limits": "There is no silicon channel, gate metal or fixed charge, and the layer was put at the interface by hand. The potentials have no explicit long-range electrostatics. PET-MAD's energies favour large dipoles more than r²SCAN's do, so it probably exaggerates differences between layers. The slab's free faces can set its gap. The melt's height is fixed by an assumed volume for each oxide, which the added thickness mostly repeats.", "note": "This is one small glass. Its step scatters from glass to glass by 0.6 to 1.2 V, depending on the layer, so only the mean of many is a prediction. A state's shares are as our DFT code divides it among the atoms, and another division would give other shares.", "caution": "Some of these results are doubtful; see the notes after them.", "zero_of_the_shifts": "The blank only adds HfO₂ to HfO₂, which should shift nothing, yet its vacuum step lies 0.26 ± 0.05 V from that of the stack with no layer, for an unknown cause. So the zero of these shifts is unsure by about that much, and those from the blank were mostly more negative than the measured ones.", "threshold_shift_of_all_cells_V": {"mean": -0.546, "standard_error": 0.064, "cells": 127, "mean_from_the_stack_with_no_layer": -0.279}, "r2SCAN": {"vacuum_step_hafnia_less_silica_eV": -0.716, "slab_gap_eV": 1.408, "highest_filled_state_shares": {"O": 0.95, "Si": 0.0, "Hf": 0.05, "Pm": 0.0, "Ce": 0.0}, "lowest_empty_state_shares": {"O": 0.03, "Si": 0.0, "Hf": 0.0, "Pm": 0.0, "Ce": 0.96}, "threshold_shift_V": -1.18, "largest_force_left_eV_per_angstrom": 0.575, "dopants": {"Ce": {"effective_coordination_number": 5.18, "oxygen_bond_angstrom": 2.245, "share_of_its_oxygens_on_Si": 0.45, "share_of_its_oxygens_on_Hf": 0.55}, "Pm": {"effective_coordination_number": 5.69, "oxygen_bond_angstrom": 2.419, "share_of_its_oxygens_on_Si": 0.7, "share_of_its_oxygens_on_Hf": 0.33}}, "Si_O_Si_bridges": 40, "oxygens_on_one_Si": 17, "O_O_bonds": 0}, "structure_from_the_learned_potentials": {"cell_angstrom": [10.5, 10.5, 29.0], "elements": "O O O O Si Si O Si Si Si Si O O Si O O O O Si O O O Si O O O Si Si O Si Si Si Si O O O O Si O O O Si O Si O O O O Si O O O O O O Si Si O Si O O O O O Si O O O O Si O O Hf O O O O O O O O O O O O O O Hf O Hf O Hf O O Hf O O O O O Hf Hf O Hf O O O O O Hf O Hf Hf Hf O Hf O Hf O Hf O O O O O O Hf Hf Hf O Hf O O O Hf Hf Hf O O O O Hf Hf O O O O Pm O O O O O O Ce Pm O Pm Pm Pm O Ce O O Pm", "tags": "111001101011111101001001001001000101011101111011100000110100111010100101112111121122211222112212121121212222222112221212121211122212112121121112111111111111111111111", "positions_angstrom": [[10.496, 0.438, 11.527], [3.781, 7.226, 15.24], [1.829, 4.709, 11.106], [1.158, 9.436, 7.134], [10.282, 9.322, 7.94], [6.241, 6.076, 12.513], [3.787, 3.136, 11.989], [3.871, 9.848, 6.448], [2.313, 3.672, 12.286], [7.702, 5.45, 6.4], [3.512, 0.323, 9.323], [3.82, 7.017, 10.416], [0.67, 6.685, 10.126], [0.55, 7.0, 11.733], [1.912, 4.145, 13.776], [0.907, 7.302, 14.822], [6.388, 6.367, 6.2], [2.492, 0.273, 12.412], [8.786, 3.986, 8.793], [4.925, 8.612, 6.278], [10.315, 4.382, 9.248], [4.45, 1.598, 8.77], [5.206, 7.167, 6.961], [8.11, 9.973, 11.291], [5.641, 7.363, 8.526], [8.546, 9.056, 5.36], [3.643, 7.22, 12.026], [4.771, 2.083, 7.256], [7.656, 3.997, 5.665], [1.149, 5.18, 9.711], [1.164, 9.407, 5.522], [3.706, 4.853, 7.856], [9.131, 0.048, 5.763], [4.825, 4.948, 9.106], [3.899, 6.18, 6.921], [8.041, 3.561, 10.148], [9.299, 10.493, 7.393], [7.511, 4.248, 15.65], [5.695, 0.52, 12.172], [4.347, 8.591, 12.536], [9.624, 7.906, 7.48], [9.675, 9.65, 11.033], [2.059, 7.255, 12.308], [7.307, 0.323, 12.485], [4.115, 10.179, 10.636], [0.422, 7.996, 5.114], [2.052, 0.929, 9.818], [6.337, 6.457, 10.884], [5.192, 6.453, 9.761], [3.931, 3.467, 7.024], [6.352, 2.299, 7.124], [4.395, 0.877, 6.213], [0.125, 0.099, 5.056], [2.744, 9.601, 5.263], [5.931, 4.18, 18.138], [1.493, 1.006, 11.358], [9.46, 7.758, 5.844], [10.163, 8.392, 11.955], [7.792, 2.586, 6.47], [8.871, 6.288, 5.624], [6.904, 4.601, 12.471], [2.217, 2.567, 16.351], [7.511, 10.065, 13.88], [8.246, 1.367, 5.481], [4.146, 10.251, 12.404], [8.867, 2.793, 7.682], [1.194, 2.49, 11.933], [2.251, 5.004, 8.555], [7.91, 5.144, 8.005], [2.228, 7.414, 15.759], [3.472, 9.816, 8.036], [10.206, 9.376, 9.538], [2.052, 2.348, 18.481], [3.238, 5.895, 20.299], [1.53, 9.436, 23.941], [3.295, 7.584, 18.372], [2.206, 8.96, 16.4], [8.488, 5.988, 20.295], [5.78, 5.925, 19.999], [6.772, 5.937, 23.943], [3.237, 9.42, 20.243], [3.317, 4.236, 18.283], [1.844, 7.685, 22.124], [9.588, 9.44, 23.891], [9.584, 5.944, 23.898], [0.791, 7.644, 18.328], [0.542, 2.394, 19.918], [5.625, 0.688, 23.512], [4.375, 4.195, 21.931], [8.217, 5.941, 22.422], [8.534, 7.673, 18.318], [4.668, 7.672, 19.808], [4.375, 0.688, 21.926], [7.1, 4.19, 22.128], [7.282, 5.983, 18.552], [7.099, 0.689, 22.127], [0.489, 5.856, 20.066], [4.331, 5.948, 23.889], [3.244, 2.44, 20.211], [6.054, 4.069, 14.948], [5.629, 4.189, 23.515], [4.684, 0.686, 19.78], [7.099, 7.689, 22.13], [4.648, 4.184, 19.829], [1.848, 0.688, 22.124], [9.627, 0.689, 21.937], [9.586, 2.439, 23.892], [6.774, 9.439, 23.944], [1.845, 4.191, 22.118], [2.963, 9.437, 22.408], [4.332, 9.44, 23.881], [9.914, 0.661, 19.742], [2.008, 9.362, 18.56], [0.382, 0.687, 23.518], [9.626, 4.191, 21.938], [5.624, 7.688, 23.516], [8.633, 0.718, 18.131], [0.383, 4.188, 23.519], [5.781, 2.474, 20.038], [0.38, 7.686, 23.522], [10.418, 2.073, 15.043], [1.529, 5.934, 23.942], [0.526, 9.464, 20.013], [1.529, 2.441, 23.935], [10.109, 9.812, 15.116], [3.324, 0.643, 18.278], [7.234, 2.484, 18.549], [2.965, 5.939, 22.41], [8.215, 9.439, 22.42], [4.332, 2.44, 23.88], [9.897, 4.139, 19.829], [6.773, 2.439, 23.939], [0.736, 4.137, 18.068], [5.761, 9.415, 19.992], [8.217, 2.439, 22.418], [9.874, 7.68, 19.819], [2.964, 2.44, 22.406], [6.123, 0.723, 18.267], [8.495, 2.365, 20.228], [9.627, 7.686, 21.938], [4.158, 10.441, 14.114], [1.955, 5.94, 18.663], [7.213, 9.391, 18.494], [4.374, 7.687, 21.928], [4.574, 6.05, 12.718], [8.49, 9.487, 20.199], [7.353, 9.475, 16.401], [9.184, 3.78, 12.465], [8.492, 4.234, 18.45], [7.786, 1.869, 12.462], [10.109, 5.982, 12.544], [6.0, 7.678, 18.146], [8.893, 4.513, 14.759], [2.102, 5.929, 16.546], [0.706, 3.969, 15.694], [1.836, 0.462, 15.178], [0.843, 0.619, 18.058], [4.522, 5.017, 16.228], [5.569, 8.772, 14.961], [5.885, 2.925, 11.192], [7.726, 2.769, 16.422], [8.687, 0.656, 15.771], [7.305, 5.684, 16.461], [6.91, 7.127, 13.532], [9.257, 7.639, 14.453]]}, "structure_after_r2SCAN": {"cell_angstrom": [10.5, 10.5, 29.0], "elements": "O O O O Si Si O Si Si Si Si O O Si O O O O Si O O O Si O O O Si Si O Si Si Si Si O O O O Si O O O Si O Si O O O O Si O O O O O O Si Si O Si O O O O O Si O O O O Si O O Hf O O O O O O O O O O O O O O Hf O Hf O Hf O O Hf O O O O O Hf Hf O Hf O O O O O Hf O Hf Hf Hf O Hf O Hf O Hf O O O O O O Hf Hf Hf O Hf O O O Hf Hf Hf O O O O Hf Hf O O O O Pm O O O O O O Ce Pm O Pm Pm Pm O Ce O O Pm", "tags": "111001101011111101001001001001000101011101111011100000110100111010100101112111121122211222112212121121212222222112221212121211122212112121121112111111111111111111111", "positions_angstrom": [[10.592, 0.288, 11.591], [4.19, 6.644, 14.873], [1.86, 4.516, 11.072], [1.158, 9.436, 7.134], [10.282, 9.322, 7.94], [6.571, 6.1, 12.336], [3.892, 2.836, 11.686], [3.871, 9.848, 6.448], [2.511, 3.458, 12.137], [7.702, 5.45, 6.4], [3.578, 0.304, 9.328], [3.902, 6.865, 10.414], [0.831, 6.628, 10.206], [0.716, 6.881, 11.83], [2.464, 3.962, 13.676], [1.106, 6.49, 14.89], [6.388, 6.367, 6.2], [2.622, 0.089, 12.421], [8.786, 3.986, 8.793], [4.925, 8.612, 6.278], [10.302, 4.369, 9.35], [4.45, 1.598, 8.77], [5.206, 7.167, 6.961], [8.228, 9.776, 11.234], [5.641, 7.363, 8.526], [8.546, 9.056, 5.36], [3.843, 7.022, 12.023], [4.771, 2.083, 7.256], [7.656, 3.997, 5.665], [1.202, 5.136, 9.734], [1.164, 9.407, 5.522], [3.706, 4.853, 7.856], [9.131, 0.048, 5.763], [4.881, 4.921, 9.035], [3.899, 6.18, 6.921], [8.034, 3.501, 10.124], [9.299, 10.493, 7.393], [7.816, 3.497, 15.064], [5.824, 0.475, 12.01], [4.576, 8.414, 12.452], [9.624, 7.906, 7.48], [9.81, 9.487, 11.049], [2.265, 7.059, 12.41], [7.422, 0.22, 12.328], [4.188, 10.033, 10.578], [0.422, 7.996, 5.114], [2.119, 0.854, 9.88], [6.542, 6.473, 10.728], [5.284, 6.378, 9.716], [3.931, 3.467, 7.024], [6.352, 2.299, 7.124], [4.395, 0.877, 6.213], [0.125, 0.099, 5.056], [2.744, 9.601, 5.263], [6.458, 3.486, 17.63], [1.584, 0.854, 11.417], [9.46, 7.758, 5.844], [10.364, 8.269, 11.955], [7.792, 2.586, 6.47], [8.871, 6.288, 5.624], [7.386, 4.724, 12.391], [2.67, 1.941, 15.912], [7.481, 10.006, 13.76], [8.246, 1.367, 5.481], [4.322, 10.101, 12.291], [8.867, 2.793, 7.682], [1.27, 2.347, 12.001], [2.251, 5.004, 8.555], [7.91, 5.144, 8.005], [2.622, 6.72, 15.435], [3.472, 9.816, 8.036], [10.307, 9.321, 9.531], [2.6, 1.643, 17.987], [3.821, 5.15, 19.795], [2.096, 8.684, 23.407], [3.86, 6.857, 17.878], [2.666, 8.311, 15.973], [9.023, 5.254, 19.721], [6.344, 5.182, 19.497], [7.339, 5.186, 23.41], [3.81, 8.7, 19.722], [3.875, 3.519, 17.771], [2.411, 6.934, 21.59], [10.154, 8.689, 23.358], [10.15, 5.193, 23.365], [1.37, 6.898, 17.852], [1.08, 1.67, 19.404], [6.191, -0.064, 22.979], [4.941, 3.443, 21.397], [8.783, 5.189, 21.888], [9.145, 6.858, 17.617], [5.238, 6.939, 19.303], [4.941, -0.064, 21.392], [7.666, 3.438, 21.594], [7.789, 5.204, 18.02], [7.666, -0.063, 21.594], [1.024, 5.129, 19.601], [4.897, 5.196, 23.355], [3.806, 1.703, 19.684], [6.345, 3.338, 14.317], [6.195, 3.438, 22.982], [5.224, -0.064, 19.241], [7.665, 6.938, 21.597], [5.199, 3.444, 19.31], [2.414, -0.064, 21.59], [10.193, -0.062, 21.404], [10.153, 1.687, 23.359], [7.34, 8.688, 23.41], [2.411, 3.44, 21.585], [3.529, 8.685, 21.874], [4.898, 8.689, 23.347], [10.459, -0.054, 19.207], [2.545, 8.649, 18.083], [0.948, -0.064, 22.985], [10.192, 3.44, 21.405], [6.19, 6.937, 22.983], [9.138, 0.028, 17.619], [0.949, 3.436, 22.986], [6.328, 1.717, 19.491], [0.946, 6.935, 22.988], [10.859, 1.422, 14.815], [2.095, 5.182, 23.408], [1.056, 8.739, 19.492], [2.096, 1.69, 23.401], [10.462, 9.127, 14.817], [3.857, -0.082, 17.738], [7.742, 1.749, 18.024], [3.531, 5.187, 21.877], [8.781, 8.688, 21.886], [4.898, 1.688, 23.346], [10.415, 3.417, 19.299], [7.34, 1.687, 23.406], [1.276, 3.462, 17.637], [6.325, 8.686, 19.464], [8.783, 1.687, 21.885], [10.408, 6.932, 19.264], [3.53, 1.689, 21.872], [6.641, -0.049, 17.69], [9.039, 1.651, 19.692], [10.193, 6.934, 21.404], [4.398, 10.232, 13.992], [2.516, 5.202, 18.232], [7.76, 8.65, 17.966], [4.94, 6.936, 21.394], [4.909, 5.832, 12.528], [9.044, 8.684, 19.619], [7.896, 8.617, 15.893], [9.458, 3.687, 12.019], [9.046, 3.486, 17.851], [8.029, 1.721, 12.325], [10.281, 5.804, 12.566], [6.564, 6.926, 17.655], [9.263, 3.731, 14.31], [2.724, 5.183, 16.152], [1.128, 3.372, 15.336], [2.179, -0.135, 14.957], [1.383, -0.089, 17.548], [4.978, 4.478, 15.78], [5.785, 8.524, 14.731], [6.114, 2.944, 11.734], [7.997, 2.064, 15.898], [9.109, 0.077, 15.274], [7.623, 4.952, 15.868], [7.132, 7.117, 13.441], [9.412, 6.986, 14.843]]}, "notes_on_the_results": {"known_limit": "Where our DFT code holds a lanthanide's 4f shell in the core, it uses pslibrary's PAW files with an added f projector. That projector was set by agreement with VASP, so a repeat in VASP isn't wholly independent. "}, "run_times": ["melt and quench of 2 cells with the learned potential PET-MAD, 64 runs (165 atoms): 2,588 to 6,067 s each on 4 vCPUs (AMD EPYC, Intel Xeon).", "r²SCAN relaxation in our DFT code, 128 runs (165 atoms): 529 to 2,604 s each on 16 vCPUs (AMD EPYC, Intel Xeon).", "HSE06 single point in our DFT code, 4 runs (165 atoms): 817 to 1,322 s each on 16 vCPUs (AMD EPYC, Intel Xeon)."]}